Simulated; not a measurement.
{"formula": "NiPdAlF6", "space_group": "C2/c", "property": "band gap and magnetic moments under pressure", "method": {"name": "r²SCAN+U (U = 2.4 eV on Ni), from cells of slightly less and more volume with the shape and atoms relaxed, at 0 K", "program": "dft", "known_error": "In our tests of r²SCAN on nine mostly stiff crystals without moments, the gap's dE/d ln V was on average 1.0 eV from the measured one and its dE/dP 7 meV per GPa, though a soft crystal's error per GPa can be many times that, and those tests say nothing of a magnet's slopes."}, "notes": ["The remaining notes are on the crystal's structure and ground state.", "r²SCAN+U can choose the wrong magnetic order, or give one to a crystal that really has none."], "caution": "Some of these results are doubtful; see the notes after them.", "structure": {"cell": {"a": 5.111, "b": 8.846, "c": 10.291, "beta": 95.31}, "sites": [["Ni", "4e", 0, 0.3721, 0.25], ["Pd", "4a", 0, 0, 0], ["Al", "4e", 0, 0.7072, 0.25], ["F", "8f", 0.1493, 0.4464, 0.8495], ["F", "8f", 0.18, 0.1496, 0.8514], ["F", "8f", 0.2273, 0.2197, 0.3465]], "relaxed_in": "r²SCAN+U (U = 2.4 eV on Ni)", "starting_structure": "a calculated one from the Alexandria database"}, "values": {"gap_slope_with_pressure_meV_per_GPa": -14.4, "gap_slope_with_log_volume_eV": 0.76, "least_direct_gap_slope_with_log_volume_eV": 0.62, "log_moment_slope_with_log_volume": 0.06, "hydrostatic_bulk_modulus_GPa": 52.9}, "ground_state": {"method": "r²SCAN+U", "program": "dft", "energy_above_hull_meV_per_atom": 158, "band_gap_eV": 1.19, "magnetic_order": "antiferromagnetic", "kind_of_order_is_decided_in_this_method": false}, "notes_on_the_results": {"notes": ["With 2% less and more volume (steps of 0.02 in ln V), and the shape and atoms relaxed, in the same magnetic order, the pressure changes by +1.11 and −1.01 GPa, which is a bulk modulus of 52.9 GPa. Each 1% of volume changes a by 0.06%, b by 0.16% and c by 0.80%, and the angles too.", "The r²SCAN+U gap changes by −18 meV when squeezed and by +12 meV when stretched, so dE/d ln V is 0.76 eV and dE/dP is −14.4 meV per GPa.", "The least direct gap changes by −15 meV when squeezed and by +10 meV when stretched, so its dE/d ln V is 0.62 eV and its dE/dP is −11.8 meV per GPa.", "The integral of the spin density's size, which is 0.34 μB per atom, changes by −0.14% when squeezed and by +0.12% when stretched, so d ln m/d ln V is 0.06.", "A slope of under 1 eV in the volume is within the method's error, so even its sign is unsure.", "The remaining notes are on the crystal's structure and ground state.", "The crystal's relaxation began in space group P-31c with 18 atoms in the primitive cell, and didn't keep that symmetry.", "The magnetic order is undecided, since the lowest states are too close to rank with confidence.", "The crystal has moments on Pd, which has no U, and in our tests on such compounds the gap in r²SCAN+U was typically a third of HSE06's."]}, "run_times": {"this_property": ["r²SCAN+U relaxation in a fixed cell, 9 runs (36 atoms, 90 k-points, spin-polarised): from 29 s (2 steps) to 2.0 min (4 steps) on 16 vCPUs, summing to 9.5 min.", "r²SCAN+U single point with band energies, 3 runs (36 atoms, 90 k-points, bands at 57 k-points, spin-polarised): 93 s to 1.9 min each on 16 vCPUs (Intel Xeon), summing to 5.2 min.", "Together these used 3.9 vCPU-hours."]}}